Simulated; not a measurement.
{"formula": "Zr2RuGa3", "space_group": "P6_3/mmc", "property": "magnetic ground state among collinear orders", "method": {"name": "r²SCAN", "program": "dft", "known_error": "On metals with no moment on V to Ni or in an f shell in our tests, it told rightly whether a magnet has a net moment or is an antiferromagnet in 4 of 7, gave moments to 7 of 18 that have no magnetic order, and made weak magnets' moments several times too large. Its competing phases and elements may have used any of our builds. Put on one zero, their energies agreed within 0.13 meV per atom in nine of ten, but about one magnetic run in fifty ended in another state."}, "notes": ["The moments are spins alone, and a site's is that within a sphere whose radius is about 0.4 of its atom's shortest bond.", "The polarisation is averaged over about 0.1 eV."], "caution": "Some of these results are doubtful; see the notes after them.", "values": {"magnetic_order": "ferromagnetic", "kind_of_order_is_decided_in_this_method": true, "net_moment_μB_per_formula_unit": 0.75, "magnetisation_T": 0.088, "site_moments_μB": {"Zr": 0.24, "Ru": 0.05}, "spin_polarisation_at_fermi_level_percent": 53, "list_of_orders": [{"order": "parallel spins", "energy_meV_per_magnetic_atom": 0}, {"order": "no moments", "energy_meV_per_magnetic_atom": 8.3}]}, "structure": {"cell": {"a": 5.243, "c": 8.412}, "sites": [["Zr", "4f", "1/3", "2/3", 0.0573], ["Ru", "2a", 0, 0, 0], ["Ga", "6h", 0.832, 0.664, 0.25]], "relaxed_in": "r²SCAN", "starting_structure": "a calculated one from the Alexandria database"}, "ground_state": {"method": "r²SCAN", "program": "dft", "energy_above_hull_meV_per_atom": 26}, "notes_on_the_results": {"notes": ["By their coarse meshes of k-points, the list's energies can be several meV off.", "DFT often gives a metal weak moments that the real one lacks, so this one's may not be real.", "This is the lowest state found from seven collinear starts. The list's distances and energies, per Zr, are from rougher runs with fewer k-points, on the structure relaxed from parallel spins. With the two compared states relaxed and with the full k-points, the best other state lies 7.6 meV per Zr higher."]}}